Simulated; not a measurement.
{"material": "amorphous Ga₃₀Ge₂₅Se₃₃Te₁₂", "nominal_atomic_percent": {"Ga": 30.0, "Ge": 25.0, "Se": 33.0, "Te": 12.0}, "how_its_cells_were_made": "A learned potential (a NEP) cooled 6 melts of about 100 atoms (starting temperature 1200 K) at 0.7 K/ps, under 0.3 GPa, and another, PET-MAD, annealed them. VASP, in r²SCAN+rVV10 without spin, then relaxed each glass's atoms and volume at 0 K. The melts were cooled under a load, which was chosen to bring six trial glasses near their measured densities. So fast a quench leaves more disorder than a real glass has, and the composition may really crystallise or unmix.", "cell": "Number 1 of 6. One cell's values scatter about the glass's.", "atoms_in_the_cell": {"Ga": 30, "Ge": 25, "Se": 33, "Te": 12}, "structure": {"method": "A learned potential's quench, last relaxed in r²SCAN+rVV10 by our DFT code.", "cubic_cell_side_angstrom": 13.828, "positions_angstrom": {"Ga": [[13.62, 5.92, 12.74], [2.53, 5.85, 5.72], [10.29, 9.49, 7.26], [4.19, 11.87, 2.93], [8.82, 6.24, 12.44], [6.04, 13.78, 6.59], [5.5, 6.82, 0.63], [7.2, 13.56, 10.64], [11.25, 1.93, 6.93], [1.92, 13.16, 7.18], [3.85, 11.48, 9.06], [8.91, 8.82, 1.03], [4.97, 0.68, 13.58], [6.15, 2.13, 3.14], [10.8, 8.89, 11.17], [5.41, 8.84, 6.39], [1.5, 8.94, 2.07], [4.17, 11.21, 12.75], [2.56, 4.62, 9.95], [1.28, 13.64, 1.43], [0.74, 5.45, 2.69], [0.68, 7.33, 5.8], [11.24, 5.04, 4.62], [7.71, 6.19, 3.72], [6.7, 13.01, 0.59], [5.66, 3.9, 6.95], [13.44, 2.01, 8.91], [13.05, 2.33, 2.89], [6.4, 3.45, 10.72], [13.58, 2.34, 12.85]], "Ge": [[8.18, 10.95, 7.23], [0.05, 10.05, 8.91], [10.85, 12.03, 12.41], [1.25, 11.5, 5.47], [3.09, 7.57, 0.66], [9.39, 4.38, 7.68], [0.64, 8.51, 10.78], [0.2, 9.56, 6.53], [11.35, 11.34, 1.06], [7.65, 0.63, 8.33], [5.14, 7.27, 10.44], [7.36, 3.11, 8.5], [9.93, 0.01, 7.7], [10.52, 12.41, 9.71], [9.68, 6.96, 7.02], [8.51, 12.85, 12.71], [12.13, 0.33, 10.22], [11.47, 10.23, 9.27], [6.21, 4.44, 0.71], [12.74, 8.21, 12.58], [6.29, 5.85, 5.64], [13.11, 1.53, 5.28], [11.51, 3.71, 8.95], [5.92, 12.27, 4.62], [12.77, 12.97, 2.21]], "Se": [[1.77, 5.52, 0.38], [5.32, 1.33, 11.24], [3.59, 5.05, 7.8], [12.1, 4.14, 12.72], [13.8, 7.62, 3.37], [9.96, 10.25, 2.62], [10.06, 6.8, 0.57], [1.0, 2.25, 1.14], [3.0, 0.07, 3.04], [6.86, 8.0, 2.28], [11.88, 9.57, 5.49], [1.12, 1.66, 6.92], [0.63, 6.1, 10.29], [5.4, 10.88, 0.99], [7.74, 3.99, 2.55], [3.54, 9.59, 7.64], [11.26, 0.96, 2.12], [6.97, 7.3, 7.5], [12.95, 0.04, 12.48], [4.62, 2.68, 1.24], [4.43, 7.21, 4.8], [2.27, 4.2, 3.99], [9.84, 7.04, 4.41], [1.38, 12.04, 9.45], [4.08, 13.68, 8.12], [4.49, 5.02, 11.4], [5.57, 11.31, 10.75], [9.86, 6.77, 10.39], [9.47, 12.46, 5.81], [12.27, 4.58, 2.47], [6.64, 7.55, 12.43], [2.67, 10.19, 3.78], [7.02, 10.14, 5.1]], "Te": [[12.8, 12.72, 4.89], [2.58, 13.27, 12.91], [13.73, 10.13, 0.27], [9.48, 3.16, 5.28], [7.58, 13.7, 3.0], [1.58, 2.34, 10.73], [8.04, 3.71, 12.78], [12.57, 5.71, 6.74], [10.14, 2.03, 10.6], [3.1, 8.74, 12.04], [4.78, 2.02, 5.34], [8.63, 10.11, 12.46]]}}, "density": {"method": "The volume that VASP's r²SCAN+rVV10 gave after the learned potential's quench.", "known_error": "It was about 4% under the measured density in 32 chalcogenide glasses and films.", "g_per_cm3": 5.05}, "thermal_conductivity": {"method": "Calculated by the harmonic theory of Allen and Feldman, in r²SCAN+rVV10 without spin, by our plane-wave PAW DFT code. That relaxed the cell's atoms again at its volume, to 0.003 eV/Å, and found its force constants by perturbation theory, at 420 eV and Γ. They were interpolated to 4×4×4 wavevectors. The long-ranged forces of the Born charges are left out in this cell, and the levels there are smeared by 0.05 eV. A mode's diffusivity sums its couplings to the others by the heat flux, and we gave that sum's delta function a Gaussian's standard deviation of 0.46 meV, which is four spacings of the lower half of the modes. The modes have Bose–Einstein statistics, and the structure is frozen at every temperature. Anharmonicity, the long free paths of sound waves, any electrons' heat and a film's interfaces are left out.", "known_error": "It usually reads low, and it failed its check on changes. For about 35 chalcogenide glasses and films at room temperature, it gave a median of about 0.75 of the measured value, and 0.6 to 1.15 for eight in ten. Most bulk selenides read about 0.7, as did Ge₂Sb₂Te₅, the best-measured film, while one laboratory's films and two Te-rich glasses mostly read high. It followed the changes among bulk Ge–Ga–Se glasses, but among like tellurides it did worse than assuming none. Other temperatures are unchecked, and many such glasses soften or crystallise below 600 K.", "at_300_k_w_per_m_k": 0.23, "along_x_y_and_z_at_300_k_w_per_m_k": [0.223, 0.234, 0.231], "by_temperature_w_per_m_k": {"100 K": 0.2, "150 K": 0.217, "200 K": 0.224, "250 K": 0.228, "300 K": 0.23, "400 K": 0.232, "500 K": 0.233, "600 K": 0.233}, "notes_on_the_results": {"cautions": ["Its response to a field was very uneven, or off by over 10% by the program's estimate, so it was run again without the field."]}}, "run_times": ["r²SCAN+rVV10 relaxation, perturbation theory with a field and Allen–Feldman sums in our DFT code (100 atoms): 2,955 s on 16 vCPUs (AMD EPYC).", "r²SCAN+rVV10 relaxation, perturbation theory and Allen–Feldman sums in our DFT code (100 atoms): 2,942 s on 16 vCPUs (AMD EPYC)."]}